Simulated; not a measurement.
{"what": "The passage of one Pb atom through monolayer 1H-TaS₂ with O in place of one S of the upper face.", "series": ["Metals through monolayer 1H-TaS₂ with O in place of one S of the upper face (the metal changes)", "Pb through openings in monolayer 1H-TaS₂ (the opening changes)", "Pb through sheets with O in place of one chalcogen of the upper face (the sheet changes)"], "method": "Plane-wave PAW DFT in our DFT code, with a smooth cutoff about 540 eV, Gaussian smearing of 0.1 eV, a dipole correction and a search for lower electronic states at each minimum and top. Structures, and every value that names no other method, are from rev-vdW-DF2 on a shifted 2×2 k-mesh, at its own lattice constant. The values of r²SCAN+rVV10, RPBE are single points at those structures, and not their own minima or saddles. RPBE has no dispersion. In our tests r²SCAN+rVV10 made cells of this sheet magnetic with no guest, which is probably false and makes that method's values noisy. Each value under energies includes the change that rev-vdW-DF2 gave on a shifted 4×4 k-mesh. The periodic cell is neutral, with one guest, and the sheet free-standing, with no substrate, metal film or field. Energies are static, with no zero-point or thermal terms, and with collinear spin and no spin–orbit coupling.", "search": "The learned potential PET-MAD-S 1.6 proposed the structures: it dropped the atom on up to ten spots of each face (or of one, where they're alike) and put it at 16 random places in the sheet, all within 2.5 Å of the defect's middle, and relaxed 12 ways through, of which 3 had their minima relaxed in DFT. The minima and tops given here were then relaxed in rev-vdW-DF2, with every atom free and the cell fixed, the tops by a climbing elastic band. The atom was also dropped into the widest channel in rev-vdW-DF2 itself. The path is the lowest over all those hops, which may be joined through copies by symmetry. Hops that looked far lower than the highest weren't climbed. No path was tried on which the atom stays behind in place of one of the sheet's, so a lower route may exist.", "lab_check": "The barriers are unchecked, as we found no measured one for a metal's passage through a known opening. Against related measurements, mostly on supported sheets or bulk crystals, r²SCAN+rVV10 missed two of our marks. Taking a top under the free atom's energy plus 0.3 eV as passable, it gave 4 of 5 reported outcomes (3 of them inferred with DFT's help), but not the only one that was blocked, Au at bilayer silica. For K on graphene it gave a binding 46% (0.46 eV) stronger, and a height just over 7% lower, than those on graphite, against marks of 25% and 7%. It met our marks on 6 bond lengths in graphene's holes (1.2% off on average; 4 are EXAFS fits of N-doped carbon powders) and on adatoms' sites and magnetism (5 of 6 right, but not Co's site).", "known_errors": "The search can miss a lower path or minimum. A second one, with other random starts and twice the effort, moved 5 of 58 random cases' barriers by over 0.1 eV: one down by 0.4 eV (53%), and four up by 8 to 14%. Another learned potential led DFT to a barrier over 0.1 eV lower in 2 of 27 (by 4 to 5%), and to such a deeper minimum in 1 of 28 (by 7% of its binding). Cells about twice as large moved 10 barriers by 0.05 eV on average (1.5% of their mean, but 45% of the smallest), and their binding energies by up to 7%, though the cases that depend most on the k-mesh weren't among them. In 4 cases VASP, on the same structures, differed by up to 0.02 eV in the barrier (at most 8%) and up to 0.13 eV in the binding energy (29% of that one).", "definitions": "A minimum counts if the guest has pulled none of the sheet's atoms from its place and lies within 3.3 Å of the defect's axis, or else only where no other was found. A landing is the lowest such one that an atom dropped from that side relaxed into, which can lie within the sheet, or at which the proposed paths stopped at over 2.1 Å from the middle on that side, if the way from there has the same top. A barrier is the path's top over that landing, so it leaves out the energy to get away again afterwards. The binding energy is the free atom's and the empty sheet's, less that of the deepest minimum that counts, which needn't lie on the path. A height is over the sheet's middle plane, as that lies about the atom. The solid metal is fcc Pb.", "empty_sheet": {"cell": "Ta16O1S31", "unstrained_lattice_constant_A": 3.325, "faces_are_alike": false, "widest_straight_channel_radius_to_the_nuclei_A": 1.86, "cell_moment_muB": {"rev-vdW-DF2": 0.0, "r²SCAN+rVV10": 0.16, "RPBE": 0.0}, "work_function_of_the_upper_face_eV": 6.12, "about": "This is the lowest form that was found from starts near the plain cut. One whose atoms have hopped to other sites could be lower.", "largest_move_as_the_opening_relaxed_A": 0.2}, "free_atom_moment_muB": {"rev-vdW-DF2": 2.0, "r²SCAN+rVV10": 2.0, "RPBE": 2.0}, "energies": {"barrier_from_above_eV": {"rev-vdW-DF2": 5.1, "r²SCAN+rVV10": 5.19, "RPBE": 5.15}, "barrier_from_below_eV": {"rev-vdW-DF2": 5.06, "r²SCAN+rVV10": 5.14, "RPBE": 5.2}, "binding_energy_eV": {"rev-vdW-DF2": 3.81, "r²SCAN+rVV10": 3.64, "RPBE": 2.98}, "top_over_the_free_atom_eV": {"rev-vdW-DF2": 1.29, "r²SCAN+rVV10": 1.55, "RPBE": 2.17}, "deepest_minimum_over_the_solid_metal_eV": {"rev-vdW-DF2": -0.66}, "top_over_the_solid_metal_eV": {"rev-vdW-DF2": 4.44}, "deepest_minimum_over_an_adatom_on_the_perfect_sheet_eV": {"rev-vdW-DF2": -0.02, "r²SCAN+rVV10": -0.23, "RPBE": 0.01}, "top_over_an_adatom_on_the_perfect_sheet_eV": {"rev-vdW-DF2": 5.08, "r²SCAN+rVV10": 4.96, "RPBE": 5.16}}, "rates": {"about": "log₁₀ of the passages a second of an atom at the upper landing, by Arrhenius's law with an assumed, and not calculated, attempt frequency of 10¹³ per second. It leaves out getting away on the far side, and the atom's leaving by easier ways.", "at_100_C": {"rev-vdW-DF2": -55.9, "r²SCAN+rVV10": -57.1, "RPBE": -56.6, "spread_in_decades": 1.2}, "at_400_C": {"rev-vdW-DF2": -25.2, "r²SCAN+rVV10": -25.9, "RPBE": -25.6, "spread_in_decades": 0.7}}, "landing_from_above": {"height_A": 3.09, "nearest_neighbours_A": {"O": [2.31], "S": [2.75, 2.77], "Ta": [3.24]}, "guest_hirshfeld_moment_muB": 0.0, "guest_bader_charge_e": 1.11, "largest_move_of_a_sheet_atom_A": 0.12, "cell_moment_muB": {"rev-vdW-DF2": 0.0, "r²SCAN+rVV10": 0.51, "RPBE": 0.0}, "work_function_of_the_upper_face_eV": 5.19}, "landing_from_below": {"height_A": -3.43, "nearest_neighbours_A": {"S": [2.69, 2.7, 2.71], "Ta": [3.46]}, "guest_hirshfeld_moment_muB": 0.0, "guest_bader_charge_e": 0.99, "largest_move_of_a_sheet_atom_A": 0.11, "cell_moment_muB": {"rev-vdW-DF2": 0.0, "r²SCAN+rVV10": 0.02, "RPBE": 0.0}, "work_function_of_the_upper_face_eV": 6.05}, "top_of_the_path": {"nearest_neighbours_A": {"S": [2.58, 2.59], "Ta": [2.94]}, "guest_hirshfeld_moment_muB": 0.0, "guest_bader_charge_e": 0.46, "sheet_bonds_opened": ["S–Ta from 2.51 to 3.62 Å", "O–Ta from 2.07 to 4.34 Å", "S–Ta from 2.51 to 3.60 Å", "S–Ta from 2.50 to 4.39 Å", "S–Ta from 2.47 to 4.40 Å"], "sheet_bonds_made": ["O–Ta from 3.95 to 2.35 Å"], "largest_move_of_a_sheet_atom_A": 2.22, "cell_moment_muB": {"rev-vdW-DF2": 0.0, "r²SCAN+rVV10": 0.08, "RPBE": 0.0}, "work_function_of_the_upper_face_eV": 5.85, "energy_of_bending_the_sheet_alone_eV": 5.96}, "path": {"about": "From above to below, in rev-vdW-DF2, without the finer mesh. Energies count from the landing from above, and the images' include the smearing's entropy.", "steps": [{"minimum_eV": 0.0, "height_A": 3.09, "nearest_neighbours_A": {"O": [2.31], "S": [2.75, 2.77], "Ta": [3.24]}}, {"hop": "climbed", "top_eV": 5.15, "images_height_A": [3.09, 2.75, 2.49, 0.88, 0.19, 0.33, 0.6, 1.59, 2.53], "images_eV": [0.0, 1.68, 2.95, 5.13, 4.92, 4.32, 4.01, 3.58, 2.97], "images_cell_moment_muB": [0, 0, 0, 0, 0, 0, 0, 0, 0]}, {"minimum_eV": 2.97, "height_A": 2.53, "nearest_neighbours_A": {"S": [2.58, 2.64]}}, {"hop": "climbed", "top_eV": 4.24, "images_height_A": [2.53, 1.12, -0.55, -1.56, -2.34, -3.03, -3.54, -3.44, -3.46], "images_eV": [2.97, 3.85, 3.91, 3.95, 3.89, 4.23, 3.8, 0.74, 0.35], "images_cell_moment_muB": [0, 0, 0, 0, 0, 0, 0, 0, 0], "its_dips_relaxed": [{"minimum_eV": 3.78, "height_A": -3.17, "nearest_neighbours_A": {"S": [2.68], "Ta": [3.17]}}]}, {"minimum_eV": 0.36, "height_A": -3.46, "nearest_neighbours_A": {"S": [2.68, 2.68, 2.75]}}, {"hop": "not climbed, as it looked far lower than the highest"}, {"minimum_eV": 0.04, "height_A": -3.43, "nearest_neighbours_A": {"S": [2.69, 2.7, 2.71], "Ta": [3.46]}}], "crosses_this_far_from_the_axis_A": 1.7, "higher_paths_tops_eV": [6.14, 6.68]}, "structures": {"about": "Cartesian positions in Å, from rev-vdW-DF2, of the guest and of 24 of the sheet's atoms about its way.", "cell": [[13.302, 0.0, 0.0], [-6.651, 11.52, 0.0], [0.0, 0.0, 17.0]], "empty": ["Ta -1.56 0.92 -0.04", "O 0.02 -0.03 0.97", "S 0.00 0.00 -1.77", "S -1.64 2.83 1.54", "S -1.69 2.88 -1.56", "Ta -0.03 -1.82 -0.04", "S 1.62 -2.82 1.55", "S 1.64 -2.88 -1.55", "Ta 1.55 0.95 -0.03", "S 3.25 0.01 1.54", "S 3.32 0.02 -1.54", "Ta 0.03 3.80 -0.02", "S 1.65 2.83 1.56", "S 1.69 2.87 -1.58", "Ta 3.33 -1.94 -0.01", "Ta 5.00 0.95 0.03", "Ta 3.31 3.86 0.02", "S 4.96 2.87 1.59", "S 4.98 2.88 -1.52", "S -3.26 0.00 1.53", "S -3.33 0.02 -1.54", "Ta -3.29 -1.94 -0.02", "S -1.62 -2.84 1.56", "S -1.64 -2.90 -1.58"], "landing_from_above": ["Pb 1.03 0.55 3.02", "Ta -1.57 0.94 -0.07", "O 0.01 0.00 1.02", "S 0.00 -0.01 -1.75", "S -1.63 2.81 1.56", "S -1.70 2.88 -1.57", "Ta 0.00 -1.85 -0.08", "S 1.61 -2.80 1.56", "S 1.64 -2.90 -1.58", "Ta 1.60 0.95 -0.14", "S 3.26 -0.03 1.52", "S 3.36 0.01 -1.55", "Ta -0.01 3.80 -0.03", "S 1.61 2.84 1.56", "S 1.69 2.90 -1.59", "Ta 3.32 -1.98 -0.03", "Ta 5.03 0.99 0.02", "Ta 3.34 3.84 0.02", "S 4.97 2.88 1.61", "S 4.99 2.90 -1.53", "S -3.25 0.01 1.52", "S -3.34 0.02 -1.54", "Ta -3.31 -1.95 -0.01", "S -1.61 -2.81 1.55", "S -1.65 -2.89 -1.58"], "landing_from_below": ["Pb 1.79 1.06 -3.48", "Ta -1.60 0.96 -0.06", "O -0.04 -0.01 0.90", "S -0.06 -0.03 -1.82", "S -1.64 2.81 1.57", "S -1.69 2.88 -1.61", "Ta 0.04 -1.86 -0.05", "S 1.62 -2.83 1.57", "S 1.64 -2.91 -1.60", "Ta 1.56 0.89 -0.03", "S 3.26 0.01 1.51", "S 3.37 0.00 -1.55", "Ta -0.07 3.84 -0.01", "S 1.64 2.83 1.49", "S 1.68 2.91 -1.53", "Ta 3.27 -1.95 -0.01", "Ta 5.02 0.99 0.04", "Ta 3.39 3.87 0.04", "S 4.98 2.87 1.62", "S 5.00 2.88 -1.55", "S -3.24 0.01 1.55", "S -3.32 0.02 -1.57", "Ta -3.35 -1.91 0.00", "S -1.62 -2.82 1.53", "S -1.65 -2.89 -1.54"], "top_of_the_path": ["Pb 1.37 0.79 0.65", "Ta -1.98 1.07 0.07", "O -1.16 -0.66 0.16", "S 0.17 0.09 -2.68", "S -1.66 2.89 1.67", "S -1.68 2.94 -1.48", "Ta -0.05 -2.24 0.06", "S 1.67 -2.88 1.67", "S 1.71 -2.93 -1.48", "Ta 2.01 1.16 -2.20", "S 3.52 -0.18 1.70", "S 3.68 -0.33 -1.68", "Ta -0.09 4.02 0.09", "S 1.59 3.13 1.71", "S 1.55 3.35 -1.69", "Ta 3.44 -2.09 0.10", "Ta 5.03 0.87 0.08", "Ta 3.25 3.91 0.08", "S 4.91 2.84 1.59", "S 4.88 2.83 -1.48", "S -3.40 0.07 1.76", "S -3.40 0.05 -1.58", "Ta -3.19 -1.85 0.12", "S -1.63 -2.97 1.76", "S -1.65 -2.95 -1.59"]}, "run_times": ["relaxation with rev-vdW-DF2 in our DFT code (3 atoms): 9 s on 8 vCPUs (AMD EPYC).", "starting structures, relaxed by the learned potential PET-MAD-S 1.6 (48 atoms): 43 s on 4 vCPUs (AMD EPYC).", "rev-vdW-DF2 relaxations in our DFT code, with searches for lower electronic states, 19 runs (48 to 49 atoms): 152 to 1,143 s each on 16 vCPUs (AMD EPYC, AMD EPYC 9755, Intel Xeon).", "a search for resting places and paths, by the learned potential PET-MAD-S 1.6 (49 atoms): 2,010 s on 8 vCPUs (AMD EPYC).", "rev-vdW-DF2 climbing elastic band in our DFT code, with a search for lower electronic states at its top, 4 runs (49 atoms): 1,581 to 4,729 s each on 16 vCPUs (AMD EPYC, Intel Xeon).", "single points in our DFT code, with searches for lower electronic states, by rev-vdW-DF2, r²SCAN+rVV10, RPBE, 5 runs (1 to 49 atoms): 561 to 5,515 s each on 16 vCPUs (AMD EPYC, Intel Xeon).", "single points in our DFT code, with searches for lower electronic states, by rev-vdW-DF2 (48 atoms): 398 s on 16 vCPUs (AMD EPYC 9755).", "rev-vdW-DF2 relaxation of the solid metal in our DFT code (1 atoms): 26 s on 8 vCPUs (Intel Xeon)."]}